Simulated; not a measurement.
{"formula": "RbPuGeS4", "space_group": "P-1", "property": "effective masses", "method": {"name": "r²SCAN+rVV10 without spin–orbit coupling or phonons, as the bare bands' conductivity masses, averaged over each edge's carriers at 300 K", "program": "The DFT code and BoltzTraP2 26.3.1"}, "notes": ["A carrier's mass is the harmonic mean over directions.", "The distance to the next band is the least at one k-point, among the states within 0.1 eV of the edge.", "A density-of-states mass is that of one band with both spins which would hold as many carriers.", "The moments are held in their order, which a real crystal may have lost at 300 K. Another order, even of nearly the same energy, can halve or double a heavy mass.", "Values are capped at 50 mₑ. A heavier mass is only rough, and the interpolation's noise can make it far too light.", "In reality an actinide's 5f bands are much changed by spin–orbit coupling and by correlation, which are left out, so the figures for any edge that is made of them are only a rough guide.", "Coordinates of k are in the reciprocal axes of the conventional cell.", "The remaining notes are on the crystal's structure and ground state.", "A partly filled 5f shell has several states in r²SCAN, and a calculation can end in one that is up to 0.1 eV per atom above the lowest, with another gap and another ranking of the magnetic orders. An order of the 5f electrons can distort a crystal far more here than it really does: in our tests it strained a cubic one by 3.5%.", "r²SCAN puts the filled 5f levels of plutonium too high and the empty ones too low, so the real gap may be much wider than r²SCAN's.", "With spin–orbit coupling a gap in r²SCAN+rVV10 is usually too narrow, so it needn't be nearer the real one than the gap without.", "r²SCAN+rVV10 can choose the wrong magnetic order, or give one to a crystal that really has none."], "caution": "Some of these results are doubtful; see the notes after them.", "structure": {"cell": {"a": 6.583, "b": 6.702, "c": 8.9, "alpha": 89.36, "beta": 71.72, "gamma": 84.15}, "sites": [["Rb", "2i", 0.2376, 0.2517, 0.0602], ["Pu", "2i", 0.2669, 0.2901, 0.5507], ["Ge", "2i", 0.2803, 0.7504, 0.3235], ["S", "2i", 0.0759, 0.7676, 0.171], ["S", "2i", 0.0787, 0.7237, 0.5737], ["S", "2i", 0.4783, 0.5165, 0.7241], ["S", "2i", 0.488, 0.995, 0.3]], "relaxed_in": "r²SCAN+rVV10", "starting_structure": "a calculated one from the Alexandria database"}, "values": {"electron_mass_mₑ": 13, "electron_masses_by_direction_mₑ": {"at 9° from [1−10]": 5.1, "at 8° from [110]": 35, "normal to the ab plane": "over 50"}, "electron_density_of_states_mass_mₑ": 9.4, "effective_density_of_conduction_states_at_300_K_per_cm3": 7.3e+20, "conduction_bottom_at": "Γ", "distance_to_the_next_conduction_band_of_its_spin_eV": 0.09, "distance_to_the_conduction_bottom_of_the_other_spin_eV": 1.11, "hole_mass_mₑ": 32, "hole_masses_by_direction_mₑ": {"at 10° from the normal to the ac plane": 14, "at 10° from a": 48, "normal to the ab plane": "over 50"}, "hole_density_of_states_mass_mₑ": 10, "effective_density_of_valence_states_at_300_K_per_cm3": 8.1e+20, "valence_top_at": "zone-boundary point k = (0.5, 0, 0)", "distance_to_the_next_valence_band_of_its_spin_eV": 0.03, "distance_to_the_valence_top_of_the_other_spin_eV": 0.98}, "ground_state": {"method": "r²SCAN+rVV10", "program": "dft", "energy_above_hull_meV_per_atom": 0, "magnetic_order": "ferromagnetic", "kind_of_order_is_decided_in_this_method": false}, "notes_on_the_results": {"notes": ["Electrons, whose edge lies at Γ: 5.10 mₑ at 9° from [1−10], 34.6 at 8° from [110] and 1700 normal to the ab plane, with a harmonic mean of 13.3. Their density-of-states mass, that of one band with both spins which would hold as many carriers as all their valleys do, is 9.43 mₑ. At the edge's own wavevector, the next band of its spin lies 0.26 eV higher. Among the states within 0.1 eV of the edge, that vertical distance falls to about 0.09 eV. The other spin's edge lies about 1.11 eV higher.", "Holes, whose edge lies at the zone-boundary point k = (0.5, 0, 0): 14.1 mₑ at 10° from the normal to the ac plane, 47.8 at 10° from a and 720 normal to the ab plane, with a harmonic mean of 32.2. Their density-of-states mass, that of one band with both spins which would hold as many carriers as all their valleys do, is 10.1 mₑ. At the edge's own wavevector, the next band of its spin lies 0.14 eV lower. Among the states within 0.1 eV of the edge, that vertical distance falls to about 0.03 eV. The other spin's edge lies about 0.98 eV lower.", "HSE06 puts the valence top at Γ, so the holes' masses may differ from these.", "The gap of these bands, 0.81 eV, is well under HSE06's, 2.88, so their edges may be other states than the real ones, or have other shapes.", "The remaining notes are on the crystal's structure and ground state.", "The crystal's relaxation began in space group P2_1/m with 14 atoms in the primitive cell, and didn't keep that symmetry.", "The ground state's moments on plutonium are the spins alone, without the orbital moments that spin–orbit coupling brings. The real moments on plutonium, and their order, may be quite different, or they may vanish.", "The magnetic order is undecided, since an order that lay near or below parallel spins in rougher runs has no final run on this structure."], "on_the_method": {"known_error": "We have no test on magnets or on bands as narrow as its electrons' and holes', whose masses depend strongly on the functional, and whose real carriers often hop as small polarons."}}, "run_times": {"this_property": ["r²SCAN+rVV10 single point with band energies, 5 runs (14 atoms, 120 k-points, spin-polarised): from 66 s (bands at 74 k-points) to 4.3 min (bands at 320 k-points) on 16 vCPUs, summing to 14 min.", "BoltzTraP2, band interpolation and Boltzmann transport (14 atoms, 9 bands, 337 irreducible k-points): 5 s on 4 vCPUs (AMD EPYC).", "Together these used 3.9 vCPU-hours."]}}